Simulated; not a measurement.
{"series": "Core levels after adsorption of compounds of Mo on amorphous InGaZnO₄ with 6.9 OH per nm²", "what_changes": "the ligands", "about": "These values are gathered from the members' own records, and the series may have further members that aren't given here. A pair of members is compared in the methods that have both. The methods disagree on it if two put it in opposite orders, each by more than any stated margin, and it's otherwise too close to tell if one is within that margin. Signs are counted likewise. A percentage is null where the mean size is within the margin. Agreement between methods doesn't show that they're right.", "quantities": [{"quantity": "Mo 3d5/2 binding energy from the clean face's vacuum level, in eV", "methods_and_checks": ["Plane-wave PAW DFT in VASP 6.6.1, as the difference of total energies with and without a core hole, corrected on a surface for the hole's periodic images. Each functional takes the same structure, which r²SCAN+rVV10 in our DFT code relaxed, mostly from a learned potential's proposal. Each element's binding energies are tied to one measured line, so the functionals' agreement on their size shows little, and it's their changes between members that test them. The runs have a frozen core, and on our test molecules r²SCAN's 2p shifts of Al, Si, P and S were on average 6 to 7% larger than all-electron PySCF's, by up to 0.6 eV, and some metals' were off by as large a share or more. A small shift whose initial- and final-state parts nearly cancel can be off by a larger one. A member with unlike atoms of an element gives the sort that its note names. Unless the quantity names an element, that atom can be of another element from one member to the next, as the one that binds comes first. Outside metals each face has its own zero, its vacuum level, so a change of binding energy between faces includes that of their potentials, and spectra wouldn't show it as it stands. Members can differ in their site and coverage, and their own records have the known errors."], "members": [{"member": "MoO2Cl2", "note": "3d5/2 of Mo in MoO2Cl2, bonded to 2 O and 2 Cl, and to 2 O of the surface; its own record has a doubt; its sort is unchecked against measurements. Its energy was slow to settle, probably as electrons drifted into a level that the hole pulls down, so every functional's value may include some or all of that transfer.", "r²SCAN": 237.15, "HSE06": 238.05, "PBEsol": 236.58}, {"member": "MoF6", "note": "3d5/2 of Mo in MoF6, bonded to 6 F, and to O of the surface; its own record has a doubt; its sort is unchecked against measurements. Its energy was slow to settle, probably as electrons drifted into a level that the hole pulls down, so every functional's value may include some or all of that transfer. Its values, but for PBEsol's, are from a second start, which stops sooner, with less transfer of electrons, and where a transfer is real the first may be the better.", "r²SCAN": 238.89, "HSE06": 240.05, "PBEsol": 238.2}, {"member": "Mo(CO)6", "note": "", "r²SCAN": 233.68, "HSE06": 233.72, "PBEsol": 233.56}], "agreement": {"margin": 0.1, "all methods": {"on_each_member's_sign": {"agree": 3, "disagree": 0}, "on_each_pair's_order": {"agree": 3, "disagree": 0}}, "HSE06 against r²SCAN": {"on_each_member's_sign": {"agree": 3, "disagree": 0}, "on_each_pair's_order": {"agree": 3, "disagree": 0}, "mean_difference": 0.7, "mean_absolute_difference_as_percent_of_the_mean_size": 0.3, "mean_absolute_difference_in_changes_between_members_as_percent_of_their_mean_size": 21.5}, "PBEsol against r²SCAN": {"on_each_member's_sign": {"agree": 3, "disagree": 0}, "on_each_pair's_order": {"agree": 3, "disagree": 0}, "mean_difference": -0.46, "mean_absolute_difference_as_percent_of_the_mean_size": 0.2, "mean_absolute_difference_in_changes_between_members_as_percent_of_their_mean_size": 10.9}}}, {"quantity": "shift of the named atom's line from the free molecule's, in eV", "methods_and_checks": ["Plane-wave PAW DFT in VASP 6.6.1, as the difference of total energies with and without a core hole, corrected on a surface for the hole's periodic images. Each functional takes the same structure, which r²SCAN+rVV10 in our DFT code relaxed, mostly from a learned potential's proposal. Each element's binding energies are tied to one measured line, so the functionals' agreement on their size shows little, and it's their changes between members that test them. The runs have a frozen core, and on our test molecules r²SCAN's 2p shifts of Al, Si, P and S were on average 6 to 7% larger than all-electron PySCF's, by up to 0.6 eV, and some metals' were off by as large a share or more. A small shift whose initial- and final-state parts nearly cancel can be off by a larger one. A member with unlike atoms of an element gives the sort that its note names. Unless the quantity names an element, that atom can be of another element from one member to the next, as the one that binds comes first. Outside metals each face has its own zero, its vacuum level, so a change of binding energy between faces includes that of their potentials, and spectra wouldn't show it as it stands. Members can differ in their site and coverage, and their own records have the known errors."], "members": [{"member": "MoO2Cl2", "note": "3d5/2 of Mo in MoO2Cl2, bonded to 2 O and 2 Cl, and to 2 O of the surface; counted from free MoO2Cl2's Mo bonded to 2 O and 2 Cl; its own record has a doubt; its sort is unchecked against measurements. Its energy was slow to settle, probably as electrons drifted into a level that the hole pulls down, so every functional's value may include some or all of that transfer.", "r²SCAN": -2.47, "HSE06": -2.22, "PBEsol": -2.56}, {"member": "MoF6", "note": "3d5/2 of Mo in MoF6, bonded to 6 F, and to O of the surface; counted from free MoF6's Mo bonded to 6 F; its own record has a doubt; its sort is unchecked against measurements. Its energy was slow to settle, probably as electrons drifted into a level that the hole pulls down, so every functional's value may include some or all of that transfer. Its values, but for PBEsol's, are from a second start, which stops sooner, with less transfer of electrons, and where a transfer is real the first may be the better.", "r²SCAN": -4.78, "HSE06": -4.78, "PBEsol": -4.71}, {"member": "Mo(CO)6", "note": "", "r²SCAN": -1.17, "HSE06": -1.13, "PBEsol": -1.23}], "agreement": {"margin": 0.1, "all methods": {"on_each_member's_sign": {"agree": 3, "disagree": 0}, "on_each_pair's_order": {"agree": 3, "disagree": 0}}, "HSE06 against r²SCAN": {"on_each_member's_sign": {"agree": 3, "disagree": 0}, "on_each_pair's_order": {"agree": 3, "disagree": 0}, "mean_difference": 0.0967, "mean_absolute_difference_as_percent_of_the_mean_size": 3.4, "mean_absolute_difference_in_changes_between_members_as_percent_of_their_mean_size": 6.9}, "PBEsol against r²SCAN": {"on_each_member's_sign": {"agree": 3, "disagree": 0}, "on_each_pair's_order": {"agree": 3, "disagree": 0}, "mean_difference": -0.0267, "mean_absolute_difference_as_percent_of_the_mean_size": 2.6, "mean_absolute_difference_in_changes_between_members_as_percent_of_their_mean_size": 4.4}}}, {"quantity": "O 1s binding energy from the clean face's vacuum level, in eV", "methods_and_checks": ["Plane-wave PAW DFT in VASP 6.6.1, as the difference of total energies with and without a core hole, corrected on a surface for the hole's periodic images. Each functional takes the same structure, which r²SCAN+rVV10 in our DFT code relaxed, mostly from a learned potential's proposal. Each element's binding energies are tied to one measured line, so the functionals' agreement on their size shows little, and it's their changes between members that test them. The runs have a frozen core, and on our test molecules r²SCAN's 2p shifts of Al, Si, P and S were on average 6 to 7% larger than all-electron PySCF's, by up to 0.6 eV, and some metals' were off by as large a share or more. A small shift whose initial- and final-state parts nearly cancel can be off by a larger one. A member with unlike atoms of an element gives the sort that its note names. Unless the quantity names an element, that atom can be of another element from one member to the next, as the one that binds comes first. Outside metals each face has its own zero, its vacuum level, so a change of binding energy between faces includes that of their potentials, and spectra wouldn't show it as it stands. Members can differ in their site and coverage, and their own records have the known errors."], "members": [{"member": "MoO2Cl2", "note": "1s of O in MoO2Cl2, bonded to Mo, and to Zn of the surface; its own record has a doubt; its sort is unchecked against measurements", "r²SCAN": 535.84, "HSE06": 535.95, "PBEsol": 535.84}, {"member": "Mo(CO)6", "note": "", "r²SCAN": 538.69, "HSE06": 538.74, "PBEsol": 538.64}], "agreement": {"margin": 0.1, "all methods": {"on_each_member's_sign": {"agree": 2, "disagree": 0}, "on_each_pair's_order": {"agree": 1, "disagree": 0}}, "HSE06 against r²SCAN": {"on_each_member's_sign": {"agree": 2, "disagree": 0}, "on_each_pair's_order": {"agree": 1, "disagree": 0}, "mean_difference": 0.08, "mean_absolute_difference_as_percent_of_the_mean_size": 0.0, "mean_absolute_difference_in_changes_between_members_as_percent_of_their_mean_size": 2.1}, "PBEsol against r²SCAN": {"on_each_member's_sign": {"agree": 2, "disagree": 0}, "on_each_pair's_order": {"agree": 1, "disagree": 0}, "mean_difference": -0.025, "mean_absolute_difference_as_percent_of_the_mean_size": 0.0, "mean_absolute_difference_in_changes_between_members_as_percent_of_their_mean_size": 1.8}}}, {"quantity": "shift from the substrate's own line, of a surface atom that the species has changed, in eV", "methods_and_checks": ["Plane-wave PAW DFT in VASP 6.6.1, as the difference of total energies with and without a core hole, corrected on a surface for the hole's periodic images. Each functional takes the same structure, which r²SCAN+rVV10 in our DFT code relaxed, mostly from a learned potential's proposal. Each element's binding energies are tied to one measured line, so the functionals' agreement on their size shows little, and it's their changes between members that test them. The runs have a frozen core, and on our test molecules r²SCAN's 2p shifts of Al, Si, P and S were on average 6 to 7% larger than all-electron PySCF's, by up to 0.6 eV, and some metals' were off by as large a share or more. A small shift whose initial- and final-state parts nearly cancel can be off by a larger one. A member with unlike atoms of an element gives the sort that its note names. Unless the quantity names an element, that atom can be of another element from one member to the next, as the one that binds comes first. Outside metals each face has its own zero, its vacuum level, so a change of binding energy between faces includes that of their potentials, and spectra wouldn't show it as it stands. Members can differ in their site and coverage, and their own records have the known errors."], "members": [{"member": "MoO2Cl2", "note": "2p3/2 of surface Zn bonded to 3 O, and to O of the species; its own record has a doubt; its sort is unchecked against measurements", "r²SCAN": 0.26, "HSE06": 0.27, "PBEsol": 0.23}, {"member": "MoF6", "note": "3d5/2 of surface In bonded to 4 O, and to 2 F of the species; its sort is unchecked against measurements", "r²SCAN": 0.74, "HSE06": 0.79, "PBEsol": 0.7}], "agreement": {"margin": 0.1, "all methods": {"on_each_member's_sign": {"agree": 2, "disagree": 0}, "on_each_pair's_order": {"agree": 1, "disagree": 0}}, "HSE06 against r²SCAN": {"on_each_member's_sign": {"agree": 2, "disagree": 0}, "on_each_pair's_order": {"agree": 1, "disagree": 0}, "mean_difference": 0.03, "mean_absolute_difference_as_percent_of_the_mean_size": 6.0, "mean_absolute_difference_in_changes_between_members_as_percent_of_their_mean_size": 8.3}, "PBEsol against r²SCAN": {"on_each_member's_sign": {"agree": 2, "disagree": 0}, "on_each_pair's_order": {"agree": 1, "disagree": 0}, "mean_difference": -0.035, "mean_absolute_difference_as_percent_of_the_mean_size": 7.0, "mean_absolute_difference_in_changes_between_members_as_percent_of_their_mean_size": 2.1}}}]}